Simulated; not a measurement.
{"series": "Loss of X from PdX2 as a radical, in the gas", "what_changes": "the ligand X", "about": "These values are gathered from the members' own records, and the series may have further members that aren't given here. A pair of members is compared in the methods that have both. The methods disagree on it if two put it in opposite orders, each by more than any stated margin, and it's otherwise too close to tell if one is within that margin. Signs are counted likewise. A percentage is null where the mean size is within the margin. Agreement between methods doesn't show that they're right.", "quantities": [{"quantity": "the reaction's enthalpy at 298 K, in kJ/mol", "methods_and_checks": ["Single points, in Gaussian bases, on PBE0-D3(BJ) structures, with shared vibrational and spin–orbit terms. CCSD(T) is in a triple-zeta basis, with MP2's correction to quadruple zeta. A member may never have been made. The check that follows covers only the members that are marked as within it. On 30 measured transition metals' bond enthalpies (nearly all to F, Cl or methyl, and none of them to Zr or Hf), ωB97M-V is off by a mean of 18 kJ/mol (4.8%), and passes the marks that were set beforehand."], "members": [{"member": "PdCp2 (X = Cp)", "note": "ωB97M-V's reaction energy is 33 kJ/mol below CCSD(T)'s 281 (both electronic), so the main value is unsure. The methods disagree on the spin of PdCp2: the singlet is lower in ωB97M(2). Every value is for the triplet. Its own record has more doubts.", "ωB97M-V": 232.1, "PBE0-D3(BJ)": 248.5, "r²SCAN-D4": 268.6, "ωB97M(2)": 264.6, "CCSD(T)": 265.0}, {"member": "Pd(MeCp)2 (X = MeCp, methylcyclopentadienyl)", "note": "ωB97M-V's reaction energy is 37 kJ/mol below CCSD(T)'s 274 (both electronic), so the main value is unsure. The methods disagree on the spin of Pd(MeCp)2: the singlet is lower in ωB97M(2). Every value is for the triplet.", "ωB97M-V": 223.4, "PBE0-D3(BJ)": 239.0, "r²SCAN-D4": 257.0, "ωB97M(2)": 257.4, "CCSD(T)": 260.6}, {"member": "Pd(EtCp)2 (X = EtCp, ethylcyclopentadienyl)", "note": "The methods disagree on the spin of Pd(EtCp)2: the singlet is lower in ωB97M(2). Every value is for the triplet.", "ωB97M-V": 233.1, "PBE0-D3(BJ)": 244.3, "r²SCAN-D4": 259.5, "ωB97M(2)": 266.1}, {"member": "Pd(iPrCp)2 (X = iPrCp, isopropylcyclopentadienyl)", "note": "The methods disagree on the spin of Pd(iPrCp)2: the singlet is lower in ωB97M(2). Every value is for the triplet.", "ωB97M-V": 239.2, "PBE0-D3(BJ)": 248.1, "r²SCAN-D4": 262.2, "ωB97M(2)": 271.4}, {"member": "Pd(C5Me5)2 (X = C5Me5, pentamethylcyclopentadienyl)", "note": "The reaction energy by ωB97M(2) lies 40 kJ/mol outside the range of ωB97M-V, PBE0-D3(BJ) and r²SCAN-D4. Either side may be wrong, as where one determinant describes a species badly. In ωB97M-V the triplet of Pd(C5Me5)2 is only 10 kJ/mol higher, which is too little to be sure of its spin.", "ωB97M-V": 249.6, "PBE0-D3(BJ)": 253.6, "r²SCAN-D4": 262.2, "ωB97M(2)": 301.9}, {"member": "Pd(allyl)2 (X = allyl, allyl)", "note": "ωB97M-V's reaction energy is 36 kJ/mol below CCSD(T)'s 335 (both electronic), so the main value is unsure. The DFT code warned of allyl in CCSD(T) (reference not lowest), so that method's value is less sure.", "ωB97M-V": 285.1, "PBE0-D3(BJ)": 288.9, "r²SCAN-D4": 295.9, "ωB97M(2)": 321.7, "CCSD(T)": 321.5}, {"member": "PdF2 (X = F)", "note": "PdF2 has a degenerate ground state, whose spin–orbit lowering (about 8 kJ/mol to first order) is treated only roughly, and may be missed in part or wholly. Every method shares that error. In ωB97M-V the broken-symmetry singlet (a mixture of spins, with ⟨S²⟩ = 0.52 in ωB97M-V) of PdF2 is only 4 kJ/mol higher, which is too little to be sure of its spin.", "ωB97M-V": 281.6, "PBE0-D3(BJ)": 294.4, "r²SCAN-D4": 334.4, "ωB97M(2)": 291.0, "CCSD(T)": 289.0}, {"member": "PdCl2 (X = Cl)", "note": "PdCl2 has a degenerate ground state, whose spin–orbit lowering (about 7 kJ/mol to first order) is treated only roughly, and may be missed in part or wholly. Every method shares that error. CCSD(T) is unsure for PdCl2, whose T1 diagnostic is 0.049. Its own record has more doubts.", "ωB97M-V": 198.7, "PBE0-D3(BJ)": 226.5, "r²SCAN-D4": 266.1, "ωB97M(2)": 208.1, "CCSD(T)": 203.8}, {"member": "PdBr2 (X = Br)", "note": "ωB97M-V's reaction energy is 36 kJ/mol below CCSD(T)'s 209 (both electronic), so the main value is unsure. The methods disagree on the spin of PdBr2: the triplet is lower in r²SCAN-D4. Every value is for the singlet.", "ωB97M-V": 155.0, "PBE0-D3(BJ)": 182.3, "r²SCAN-D4": 213.9, "ωB97M(2)": 183.7, "CCSD(T)": 190.7}, {"member": "PdI2 (X = I)", "note": "ωB97M-V's reaction energy is 44 kJ/mol below CCSD(T)'s 215 (both electronic), so the main value is unsure.", "ωB97M-V": 138.5, "PBE0-D3(BJ)": 168.1, "r²SCAN-D4": 191.8, "ωB97M(2)": 174.3, "CCSD(T)": 182.5}, {"member": "Pd(OAc)2 (X = OAc, acetato)", "note": "ωB97M-V's reaction energy is 26 kJ/mol below CCSD(T)'s 372 (both electronic), so the main value is unsure. The DFT code warned of OAc in CCSD(T) (other roots, reference not lowest), so that method's value is less sure.", "ωB97M-V": 333.0, "PBE0-D3(BJ)": 326.4, "r²SCAN-D4": 345.0, "ωB97M(2)": 358.6, "CCSD(T)": 359.4}, {"member": "Pd(acac)2 (X = acac, acetylacetonato)", "note": "ωB97M-V's reaction energy is 30 kJ/mol below CCSD(T)'s 367 (both electronic), so the main value is unsure.", "ωB97M-V": 323.4, "PBE0-D3(BJ)": 334.6, "r²SCAN-D4": 368.1, "ωB97M(2)": 358.1, "CCSD(T)": 353.2}, {"member": "Pd(tfac)2 (X = tfac, trifluoroacetylacetonato)", "note": "ωB97M-V's reaction energy is 31 kJ/mol below CCSD(T)'s 367 (both electronic), so the main value is unsure.", "ωB97M-V": 322.4, "PBE0-D3(BJ)": 335.3, "r²SCAN-D4": 370.6, "ωB97M(2)": 358.0, "CCSD(T)": 353.6}, {"member": "Pd(hfac)2 (X = hfac, hexafluoroacetylacetonato)", "note": "Without the double hybrid the functionals' values of the reaction energy still span 52 kJ/mol, and no CCSD(T) decides between them.", "ωB97M-V": 324.1, "PBE0-D3(BJ)": 339.9, "r²SCAN-D4": 376.5, "ωB97M(2)": 360.3}, {"member": "Pd(thd)2 (X = thd, 2,2,6,6-tetramethyl-3,5-heptanedionato)", "ωB97M-V": 341.7, "PBE0-D3(BJ)": 351.5, "r²SCAN-D4": 382.5, "ωB97M(2)": 377.8}, {"member": "Pd(acnac)2 (X = acnac, 4-methylamino-3-penten-2-onato)", "note": "ωB97M-V's reaction energy is 35 kJ/mol below CCSD(T)'s 398 (both electronic), so the main value is unsure.", "ωB97M-V": 346.6, "PBE0-D3(BJ)": 350.9, "r²SCAN-D4": 372.9, "ωB97M(2)": 384.0, "CCSD(T)": 382.0}, {"member": "Pd(nacnac)2 (X = nacnac, N,N'-dimethyl-2,4-pentanediiminato)", "ωB97M-V": 296.0, "PBE0-D3(BJ)": 297.0, "r²SCAN-D4": 315.1, "ωB97M(2)": 335.2}, {"member": "Pd(Me-amd)2 (X = Me-amd, N,N'-dimethylacetamidinato)", "note": "ωB97M-V's reaction energy is 38 kJ/mol below CCSD(T)'s 369 (both electronic), so the main value is unsure. The DFT code warned of Me-amd in CCSD(T) (reference not lowest), so that method's value is less sure.", "ωB97M-V": 317.4, "PBE0-D3(BJ)": 325.6, "r²SCAN-D4": 337.1, "ωB97M(2)": 356.3, "CCSD(T)": 355.7}, {"member": "Pd(iPr-fmd)2 (X = iPr-fmd, N,N'-diisopropylformamidinato)", "ωB97M-V": 316.9, "PBE0-D3(BJ)": 320.1, "r²SCAN-D4": 332.6, "ωB97M(2)": 353.4}, {"member": "Pd(iPr-amd)2 (X = iPr-amd, N,N'-diisopropylacetamidinato)", "ωB97M-V": 305.3, "PBE0-D3(BJ)": 310.4, "r²SCAN-D4": 317.3, "ωB97M(2)": 340.4}, {"member": "Pd(guan)2 (X = guan, N,N'-diisopropyl-2-dimethylamidoguanidinato)", "ωB97M-V": 330.2, "PBE0-D3(BJ)": 330.5, "r²SCAN-D4": 339.7, "ωB97M(2)": 362.8}, {"member": "Pd(triaz)2 (X = triaz, 1,3-diisopropyltriazenido)", "ωB97M-V": 312.7, "PBE0-D3(BJ)": 306.3, "r²SCAN-D4": 315.6, "ωB97M(2)": 349.0}, {"member": "Pd(dmae)2 (X = dmae, 2-dimethylaminoethoxo)", "note": "ωB97M-V's reaction energy is 53 kJ/mol below CCSD(T)'s 459 (both electronic), so the main value is unsure. Its own record has more doubts.", "ωB97M-V": 391.2, "PBE0-D3(BJ)": 375.3, "r²SCAN-D4": 390.4, "ωB97M(2)": 432.7, "CCSD(T)": 443.7}, {"member": "Pd(dmap)2 (X = dmap, 1-dimethylamino-2-propoxo)", "note": "ωB97M-V's reaction energy is 53 kJ/mol below CCSD(T)'s 462 (both electronic), so the main value is unsure. Its own record has more doubts.", "ωB97M-V": 394.8, "PBE0-D3(BJ)": 379.1, "r²SCAN-D4": 393.3, "ωB97M(2)": 436.4, "CCSD(T)": 447.6}, {"member": "Pd(dmamp)2 (X = dmamp, 1-dimethylamino-2-methyl-2-propoxo)", "note": "The reaction energy by ωB97M(2) lies 41 kJ/mol outside the range of ωB97M-V, PBE0-D3(BJ) and r²SCAN-D4. Either side may be wrong, as where one determinant describes a species badly.", "ωB97M-V": 399.2, "PBE0-D3(BJ)": 381.5, "r²SCAN-D4": 394.7, "ωB97M(2)": 440.6}, {"member": "Pd(mmp)2 (X = mmp, 1-methoxy-2-methyl-2-propoxo)", "note": "ωB97M-V's reaction energy is 46 kJ/mol below CCSD(T)'s 367 (both electronic), so the main value is unsure.", "ωB97M-V": 308.5, "PBE0-D3(BJ)": 298.5, "r²SCAN-D4": 322.1, "ωB97M(2)": 347.3, "CCSD(T)": 354.9}, {"member": "Pd(dmp)2 (X = dmp, 3-dimethylaminopropyl)", "note": "ωB97M-V's reaction energy is 32 kJ/mol below CCSD(T)'s 381 (both electronic), so the main value is unsure.", "ωB97M-V": 333.5, "PBE0-D3(BJ)": 325.6, "r²SCAN-D4": 332.9, "ωB97M(2)": 364.4, "CCSD(T)": 365.9}], "agreement": {"margin": 4.0, "all methods": {"on_each_member's_sign": {"agree": 27, "disagree": 0}, "on_each_pair's_order": {"agree": 293, "disagree": 26, "too_close_to_tell": 32}}, "PBE0-D3(BJ) against ωB97M-V": {"on_each_member's_sign": {"agree": 27, "disagree": 0}, "on_each_pair's_order": {"agree": 322, "disagree": 10, "too_close_to_tell": 19}, "mean_difference": 5.52, "mean_absolute_difference_as_percent_of_the_mean_size": 3.9, "mean_absolute_difference_in_changes_between_members_as_percent_of_their_mean_size": 19.9}, "r²SCAN-D4 against ωB97M-V": {"on_each_member's_sign": {"agree": 27, "disagree": 0}, "on_each_pair's_order": {"agree": 302, "disagree": 20, "too_close_to_tell": 29}, "mean_difference": 25.4, "mean_absolute_difference_as_percent_of_the_mean_size": 8.8, "mean_absolute_difference_in_changes_between_members_as_percent_of_their_mean_size": 32.4}, "ωB97M(2) against ωB97M-V": {"on_each_member's_sign": {"agree": 27, "disagree": 0}, "on_each_pair's_order": {"agree": 330, "disagree": 1, "too_close_to_tell": 20}, "mean_difference": 34.2, "mean_absolute_difference_as_percent_of_the_mean_size": 11.6, "mean_absolute_difference_in_changes_between_members_as_percent_of_their_mean_size": 11.4}, "CCSD(T) against ωB97M-V": {"on_each_member's_sign": {"agree": 16, "disagree": 0}, "on_each_pair's_order": {"agree": 110, "disagree": 0, "too_close_to_tell": 10}, "mean_difference": 34.0, "mean_absolute_difference_as_percent_of_the_mean_size": 11.9, "mean_absolute_difference_in_changes_between_members_as_percent_of_their_mean_size": 16.4}}}, {"quantity": "the length of the bond that breaks, in Å", "methods_and_checks": ["Relaxed in PBE0-D3(BJ), in the DFT code. On 33 measured gas-phase bond lengths, PBE0-D3(BJ) is off by a mean of 0.009 Å (0.5%), and passes the marks that were set beforehand."], "members": [{"member": "PdF2 (X = F)", "PBE0-D3(BJ)": 1.864}, {"member": "PdCl2 (X = Cl)", "PBE0-D3(BJ)": 2.206}, {"member": "PdBr2 (X = Br)", "PBE0-D3(BJ)": 2.295}, {"member": "PdI2 (X = I)", "PBE0-D3(BJ)": 2.46}]}]}